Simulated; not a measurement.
{"formula": "Sn2O3", "space_group": "C2/m", "property": "Mössbauer parameters", "of": {"nucleus": "119Sn"}, "method": {"name": "r²SCAN+rVV10", "program": "dft", "known_error": "In our tests its isomer shifts missed 27 measured ones by 0.12 mm/s on average, and its splittings were typically a quarter off, and too large for tin(II)."}, "notes": ["The parameters are for atoms at rest. Velocities are for the γ ray of 23.87 keV. The splitting has the sign of eQVzz, for the excited level's tabulated quadrupole moment Q of −132 mb (Stone, IAEA, INDC(NDS)-0833, 2021). A site's number counts its element's sites in the structure's order.", "The isomer shift is against CaSnO₃ or SnO₂, from the density at the nucleus by a straight line that is fitted to the measured shifts of 27 sites. How well it ranks similar crystals hasn't been tested.", "Spin–orbit coupling is left out, which can move the gradients at and beside Sn. In our tests it moved some heavy elements' by next to nothing, and Bi's in Bi₂Se₃ by over half.", "The remaining notes are on the crystal's structure and ground state.", "The gap in r²SCAN+rVV10 is typically 20 to 30% too narrow, by our tests."], "caution": "The crystal's structure or ground state is in some doubt; see the notes after the results.", "structure": {"cell": {"a": 14.534, "b": 3.213, "c": 7.874, "beta": 121.63}, "sites": [["Sn", "4i", 0.1198, 0, 0.359], ["Sn", "4i", 0.3504, 0, 0.1784], ["O", "4i", 0.1342, 0, 0.6418], ["O", "4i", 0.1802, 0, 0.0165], ["O", "4i", 0.4898, 0, 0.7292]], "relaxed_in": "r²SCAN+rVV10", "starting_structure": "a calculated one from the Alexandria database"}, "values": {"sites": {"Sn1": {"isomer_shift_mm_per_s": 2.79, "quadrupole_splitting_mm_per_s": 1.78, "Vzz_1e21_V_per_m2": -21.2, "asymmetry": 0.28, "Vzz_axis": "at 57° to its shortest bond (to O)"}, "Sn2": {"isomer_shift_mm_per_s": 0.21, "quadrupole_splitting_mm_per_s": -0.63, "Vzz_1e21_V_per_m2": 7.45, "asymmetry": 0.36, "Vzz_axis": "at 69° to its shortest bond (to O)"}}, "mean_isomer_shift_mm_per_s": 1.5}, "ground_state": {"method": "r²SCAN+rVV10", "program": "dft", "energy_above_hull_meV_per_atom": 122, "magnetic_order": "none"}, "notes_on_the_results": {"notes": ["By Löwdin's projections, Sn1's valence shell holds 1.57 s and 1.51 p electrons, of which the p orbital along the axis of Vzz holds 0.66 electrons, and the two across it 0.43 each on average; Sn2's valence shell holds 0.85 s and 1.46 p electrons, of which the p orbital along the axis of Vzz holds 0.47 electrons, and the two across it 0.50 each on average. These counts move charge from anions to cations, so they compare only between sites with like neighbours, and to about 0.03 electron. In our tests such counts followed large changes of a gradient, but not always those of about 10%. In a few test crystals an s electron was worth about +3.6 mm/s of shift, and a p electron −0.4.", "The remaining notes are on the crystal's structure and ground state.", "Another structure of this formula, one from OQMD in space group R-3, lies 37 meV per atom below the crystal."]}, "run_times": {"this_property": ["r²SCAN+rVV10 single point with electric field gradients (10 atoms, 225 k-points): 15 s on 4 vCPUs (AMD EPYC).", "r²SCAN+rVV10 single point (10 atoms, 225 k-points): 20 s on 4 vCPUs (AMD EPYC).", "Together these used 2.3 vCPU-minutes."]}}